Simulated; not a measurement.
{"formula": "Cr2GeC", "space_group": "P6_3/mmc", "property": "the elastic constants, and the bulk, shear and Young's moduli, in HSE06", "method": {"name": "small strains in HSE06, starting from the crystal as relaxed in HSE06", "program": "dft", "run_in": "HSE06", "in_general": "The crystal is relaxed in HSE06, with D3 dispersion if its ground state is in HSE06+D3 or has layers, chains or molecules, and strained slightly along each independent direction, in its magnetic order. Each cell's atoms are relaxed on a coarse k-mesh, and r²SCAN's change of stress on a fine one corrects for that, except in magnetic, correlated or nearly gapless insulators. The moduli are Hill's means at 0 K. The DFT code relaxes the crystal and each strained cell's atoms, and gives the stresses. Our own scripts combine them and fit the constants.", "caveats": ["Those differ slightly, which adds to the error of any difference between the runs, and can by itself fail a check."]}, "caution": "Some of these results are doubtful; see the notes after them.", "values": {"bulk_modulus_in_HSE06_in_GPa": 155, "shear_modulus_in_HSE06_in_GPa": 99, "Young's_modulus_in_HSE06_in_GPa": 245}, "structure": {"cell": {"a": 3.025, "c": 12.441}, "sites": [["Cr", "4f", "1/3", "2/3", 0.5846], ["Ge", "2c", "1/3", "2/3", 0.25], ["C", "2a", 0, 0, 0]], "relaxed_in": "HSE06", "starting_structure": "a calculated one from the Materials Project"}, "notes_on_the_results": {"notes": ["The DFT code strained the relaxed crystal in HSE06. Its largest moment is 2.37 μB. Its stresses are corrected for a coarse k-mesh by runs of r²SCAN. r²SCAN has next to no gap there, so that correction is rough. HSE06 is poor for d metals. In a magnetic alloy or element, HSE06 has several states of the d orbitals, and one of lower symmetry may lie below this one. In our tests in HSE06 one did in four of eight such metals, by 0.04 to 0.21 eV per atom.", "Elastic constants in GPa (atoms relaxed under strains of about 2%, x along a and y in the plane of a and b): C₁₁ = 301, C₁₂ = 118, C₁₃ = 76.3, C₃₃ = 260, C₄₄ = 104.", "A polycrystal, by Hill's mean: bulk modulus 155 GPa, shear modulus 99.0 GPa, Young's modulus 245 GPa, Poisson's ratio 0.24.", "With 243 k-points on the coarse mesh in place of 128, the bulk and shear moduli are 161 and 100 GPa, and single strains' stiffnesses move by up to 5%.", "Held at the hybrid's lattice and not its own, and with its atoms relaxed, r²SCAN gives a bulk modulus of 123 GPa and a shear modulus of 81.4 GPa."], "on_the_method": {"caveats": ["The DFT code strained the relaxed crystal in HSE06. Its largest moment is 2.37 μB. Its stresses are corrected for a coarse k-mesh by runs of r²SCAN.", "With 243 k-points on the coarse mesh in place of 128, the bulk and shear moduli are 161 and 100 GPa, and single strains' stiffnesses move by up to 5%.", "r²SCAN has next to no gap there, so that correction is rough. HSE06 is poor for d metals. In a magnetic alloy or element, HSE06 has several states of the d orbitals, and one of lower symmetry may lie below this one. In our tests in HSE06 one did in four of eight such metals, by 0.04 to 0.21 eV per atom."]}}, "run_times": {"this_calculation": ["r²SCAN relaxation in a fixed cell for the elastic constants, 5 runs (8 atoms, 2,904 k-points, spin-polarised): from 61 s (3 steps) to 9.2 min (4 steps) on 16 vCPUs, summing to 18 min.", "HSE06 relaxation in a fixed cell for the elastic constants, 5 runs (8 atoms, 128 k-points, spin-polarised): from 1.8 min (2 steps) to 7.7 min (6 steps) on 16 vCPUs, summing to 20 min.", "r²SCAN single point for the elastic constants, 9 runs (8 atoms, spin-polarised): from 9 s (128 k-points) to 21 s (243 k-points) on 4 vCPUs (Intel Xeon), summing to 2.0 min.", "r²SCAN single point for the elastic constants, 5 runs (8 atoms, 2,904 k-points, spin-polarised): 29 s to 2.3 min each on 16 vCPUs (AMD EPYC), summing to 6.4 min.", "HSE06 single point for the elastic constants, 4 runs (8 atoms, 243 k-points, spin-polarised): 70 s to 3.3 min each on 16 vCPUs (AMD EPYC), summing to 9.1 min.", "Together these used 14 vCPU-hours."]}}